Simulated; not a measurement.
{"formula": "Sr2CuZn4Si3", "space_group": "P-4m2", "property": "Bader charges", "method": {"name": "r²SCAN, with Bader's analysis of the density", "program": "our DFT code", "known_error": "In our tests on over 100 crystals, our DFT code's and VASP's mean charges of an element differed by 0.01 e in the median, and by about 0.3 e at most, in perchlorates, where our DFT code's match a calculation with all the electrons."}, "notes": ["Sites are numbered by element in the order of the structure's list, and are given only where an element's atoms differ by 0.05 e or more.", "A Bader charge is not an oxidation state: in a salt it's usually smaller, and in an alloy it also counts how the atoms share the space.", "Our own script averages the atoms' charges, and gives any maximum of the density on a bond between two like atoms of a non-metal or metalloid to those atoms.", "Electrons between the atoms, as in an electride, count as an atom's unless the density has a maximum there."], "values": {"mean_charges_e": {"Sr": 1.36, "Cu": -0.28, "Zn": -0.04, "Si": -0.75}, "charges_of_unlike_sites_e": {"Zn1": 0.08, "Zn2": 0.08, "Zn3": -0.17, "Si1": -0.52, "Si2": -0.87}, "mean_basin_volumes_Å3": {"Sr": 18.0, "Cu": 17.1, "Zn": 16.4, "Si": 22.7}}, "structure": {"cell": {"a": 4.201, "c": 10.588}, "sites": [["Sr", "2g", 0, 0.5, 0.2501], ["Cu", "1a", 0, 0, 0], ["Zn", "1c", 0.5, 0.5, 0.5], ["Zn", "1d", 0, 0, 0.5], ["Zn", "2g", 0, 0.5, 0.8714], ["Si", "1b", 0.5, 0.5, 0], ["Si", "2g", 0, 0.5, 0.6353]], "relaxed_in": "r²SCAN", "starting_structure": "a calculated one from the Alexandria database"}, "ground_state": {"method": "r²SCAN", "program": "our DFT code", "energy_above_hull_meV_per_atom": 69, "magnetic_order": "none"}, "run_times": {"this_property": ["Our DFT code, r²SCAN single point with Bader charges (10 atoms, 486 k-points): 34 s on 4 vCPUs (AMD EPYC)."]}}